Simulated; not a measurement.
{"series": "The ions of M(CO)3(PMe3), in the gas", "what_changes": "the central atom, M", "about": "These values are gathered from the members' own records, and the series may have further members that aren't given here. A pair of members is compared in the methods that have both. The methods disagree on it if two put it in opposite orders, each by more than any stated margin, and it's otherwise too close to tell if one is within that margin. Signs are counted likewise. A percentage is null where the mean size is within the margin. Agreement between methods doesn't show that they're right.", "quantities": [{"quantity": "the vertical ionisation energy, in eV", "methods_and_checks": ["Single points in PySCF, in a triple-zeta basis with diffuse functions (quadruple zeta for CCSD(T)), on ωB97X-D3(BJ) structures, with a shared spin–orbit shift and, unless the value is vertical, zero-point energy. A member may never have been made. The check that follows covers only the members that are marked as within it. On 24 measured vertical ionisation energies of transition metals' compounds (d⁰ and d¹⁰ halides and oxides, metallocenes and two carbonyls), ωB97M-V is off by a mean of 0.22 eV (2.3%), which passes the limit of 5% that was set beforehand, as do its trends."], "members": [{"member": "Mo(CO)3(PMe3)", "ωB97M-V": 7.21, "PBE0-D3(BJ)": 7.4, "r²SCAN-D4": 7.45, "B2GP-PLYP-D3(BJ)": 7.58}, {"member": "Ru(CO)3(PMe3)", "ωB97M-V": 7.26, "PBE0-D3(BJ)": 7.38, "r²SCAN-D4": 7.46, "B2GP-PLYP-D3(BJ)": 7.73}, {"member": "Ni(CO)3(PMe3)", "note": "The double hybrid lies 1.85 eV outside the other functionals' range for this value. Either side may be wrong, as where one determinant describes a species badly.", "ωB97M-V": 7.35, "PBE0-D3(BJ)": 7.43, "r²SCAN-D4": 7.7, "B2GP-PLYP-D3(BJ)": 9.55}, {"member": "Pt(CO)3(PMe3)", "ωB97M-V": 7.7, "PBE0-D3(BJ)": 7.7, "r²SCAN-D4": 7.69, "B2GP-PLYP-D3(BJ)": 7.81}], "agreement": {"margin": 0.05, "all methods": {"on_each_member's_sign": {"agree": 4, "disagree": 0}, "on_each_pair's_order": {"agree": 2, "disagree": 1, "too_close_to_tell": 3}}, "PBE0-D3(BJ) against ωB97M-V": {"on_each_member's_sign": {"agree": 4, "disagree": 0}, "on_each_pair's_order": {"agree": 3, "disagree": 0, "too_close_to_tell": 3}, "mean_difference": 0.0975, "mean_absolute_difference_as_percent_of_the_mean_size": 1.3, "mean_absolute_difference_in_changes_between_members_as_percent_of_their_mean_size": 39.1}, "r²SCAN-D4 against ωB97M-V": {"on_each_member's_sign": {"agree": 4, "disagree": 0}, "on_each_pair's_order": {"agree": 4, "disagree": 0, "too_close_to_tell": 2}, "mean_difference": 0.195, "mean_absolute_difference_as_percent_of_the_mean_size": 2.7, "mean_absolute_difference_in_changes_between_members_as_percent_of_their_mean_size": 71.8}, "B2GP-PLYP-D3(BJ) against ωB97M-V": {"on_each_member's_sign": {"agree": 4, "disagree": 0}, "on_each_pair's_order": {"agree": 4, "disagree": 1, "too_close_to_tell": 1}, "mean_difference": 0.788, "mean_absolute_difference_as_percent_of_the_mean_size": 10.7, "mean_absolute_difference_in_changes_between_members_as_percent_of_their_mean_size": 408.3}}}, {"quantity": "the adiabatic ionisation energy, in eV", "methods_and_checks": ["Single points in PySCF, in a triple-zeta basis with diffuse functions (quadruple zeta for CCSD(T)), on ωB97X-D3(BJ) structures, with a shared spin–orbit shift and, unless the value is vertical, zero-point energy. A member may never have been made. Each ion has the lowest form that any start reached. Other isomers weren't searched for, and may lie lower. The check that follows covers only the members that are marked as within it. On 23 measured adiabatic ionisation energies of transition metals' compounds (small oxides, carbonyls, Cp compounds and three monofluorides), ωB97M-V is off by a mean of 0.22 eV (2.9%), which passes the limit of 5% that was set beforehand, as do its trends."], "members": [{"member": "Mo(CO)3(PMe3)", "ωB97M-V": 6.79, "PBE0-D3(BJ)": 7.02, "r²SCAN-D4": 7.11, "B2GP-PLYP-D3(BJ)": 7.22}, {"member": "Ru(CO)3(PMe3)", "ωB97M-V": 6.25, "PBE0-D3(BJ)": 6.5, "r²SCAN-D4": 6.71, "B2GP-PLYP-D3(BJ)": 6.91}, {"member": "Ni(CO)3(PMe3)", "note": "The double hybrid lies 1.75 eV outside the other functionals' range for this value. Either side may be wrong, as where one determinant describes a species badly.", "ωB97M-V": 6.81, "PBE0-D3(BJ)": 6.98, "r²SCAN-D4": 7.46, "B2GP-PLYP-D3(BJ)": 9.21}, {"member": "Pt(CO)3(PMe3)", "ωB97M-V": 7.09, "PBE0-D3(BJ)": 7.08, "r²SCAN-D4": 7.16, "B2GP-PLYP-D3(BJ)": 7.27}], "agreement": {"margin": 0.05, "all methods": {"on_each_member's_sign": {"agree": 4, "disagree": 0}, "on_each_pair's_order": {"agree": 3, "disagree": 1, "too_close_to_tell": 2}}, "PBE0-D3(BJ) against ωB97M-V": {"on_each_member's_sign": {"agree": 4, "disagree": 0}, "on_each_pair's_order": {"agree": 5, "disagree": 0, "too_close_to_tell": 1}, "mean_difference": 0.16, "mean_absolute_difference_as_percent_of_the_mean_size": 2.4, "mean_absolute_difference_in_changes_between_members_as_percent_of_their_mean_size": 33.1}, "r²SCAN-D4 against ωB97M-V": {"on_each_member's_sign": {"agree": 4, "disagree": 0}, "on_each_pair's_order": {"agree": 3, "disagree": 1, "too_close_to_tell": 2}, "mean_difference": 0.375, "mean_absolute_difference_as_percent_of_the_mean_size": 5.6, "mean_absolute_difference_in_changes_between_members_as_percent_of_their_mean_size": 74.0}, "B2GP-PLYP-D3(BJ) against ωB97M-V": {"on_each_member's_sign": {"agree": 4, "disagree": 0}, "on_each_pair's_order": {"agree": 3, "disagree": 1, "too_close_to_tell": 2}, "mean_difference": 0.918, "mean_absolute_difference_as_percent_of_the_mean_size": 13.6, "mean_absolute_difference_in_changes_between_members_as_percent_of_their_mean_size": 271.3}}}, {"quantity": "the adiabatic electron affinity, in eV", "methods_and_checks": ["Single points in PySCF, in a triple-zeta basis with diffuse functions (quadruple zeta for CCSD(T)), on ωB97X-D3(BJ) structures, with a shared spin–orbit shift and, unless the value is vertical, zero-point energy. A member may never have been made. Each ion has the lowest form that any start reached. Other isomers weren't searched for, and may lie lower. The check that follows covers only the members that are marked as within it. On 36 measured adiabatic electron affinities of transition metals' compounds (mostly oxides and carbonyls, with only two halides), ωB97M-V is off by a mean of 0.20 eV (9.8%), which passes the limit of 12% that was set beforehand, as do its trends."], "members": [{"member": "Mo(CO)3(PMe3)", "ωB97M-V": 0.88, "PBE0-D3(BJ)": 1.03, "r²SCAN-D4": 1.15, "B2GP-PLYP-D3(BJ)": 1.09}, {"member": "Ru(CO)3(PMe3)", "ωB97M-V": 1.12, "PBE0-D3(BJ)": 1.23, "r²SCAN-D4": 1.4, "B2GP-PLYP-D3(BJ)": 1.34}, {"member": "Ni(CO)3(PMe3)", "note": "Ni(CO)3(PMe3)⁻ has 1 stretched or broken Ni–P bond (4.56 Å). Without the long bond, its pieces are C3NiO3 (Hirshfeld charge -0.91) and C3H9P (Hirshfeld charge -0.09). So this value isn't comparable with an intact ion's. In ωB97M-V the anion lies above the neutral and a free electron, so it's at best metastable. The double hybrid lies 0.71 eV outside the other functionals' range for this value. Either side may be wrong, as where one determinant describes a species badly. In the reference determinant of B2GP-PLYP-D3(BJ), Ni(CO)3(PMe3)⁻ is a mixture of spins (⟨S²⟩ is 1.00, against 0.75 for a pure doublet), which makes B2GP-PLYP-D3(BJ) less sure.", "ωB97M-V": -0.12, "PBE0-D3(BJ)": 0.07, "r²SCAN-D4": 0.15, "B2GP-PLYP-D3(BJ)": -0.83}, {"member": "Pt(CO)3(PMe3)", "note": "Pt(CO)3(PMe3)⁻ has 1 stretched or broken Pt–P bond (4.70 Å). Without the long bond, its pieces are C3O3Pt (Hirshfeld charge -0.88) and C3H9P (Hirshfeld charge -0.12). So this value isn't comparable with an intact ion's.", "ωB97M-V": 0.28, "PBE0-D3(BJ)": 0.48, "r²SCAN-D4": 0.64, "B2GP-PLYP-D3(BJ)": 0.25}], "agreement": {"margin": 0.05, "all methods": {"on_each_member's_sign": {"agree": 3, "disagree": 1}, "on_each_pair's_order": {"agree": 6, "disagree": 0}}, "PBE0-D3(BJ) against ωB97M-V": {"on_each_member's_sign": {"agree": 3, "disagree": 1}, "on_each_pair's_order": {"agree": 6, "disagree": 0}, "mean_difference": 0.162, "mean_absolute_difference_as_percent_of_the_mean_size": 27.1, "mean_absolute_difference_in_changes_between_members_as_percent_of_their_mean_size": 7.2}, "r²SCAN-D4 against ωB97M-V": {"on_each_member's_sign": {"agree": 3, "disagree": 1}, "on_each_pair's_order": {"agree": 6, "disagree": 0}, "mean_difference": 0.295, "mean_absolute_difference_as_percent_of_the_mean_size": 49.2, "mean_absolute_difference_in_changes_between_members_as_percent_of_their_mean_size": 6.5}, "B2GP-PLYP-D3(BJ) against ωB97M-V": {"on_each_member's_sign": {"agree": 4, "disagree": 0}, "on_each_pair's_order": {"agree": 6, "disagree": 0}, "mean_difference": -0.0775, "mean_absolute_difference_as_percent_of_the_mean_size": 48.7, "mean_absolute_difference_in_changes_between_members_as_percent_of_their_mean_size": 70.1}}}, {"quantity": "the peak of the total cross section for ionisation by electrons, in Å²", "methods_and_checks": ["The binary-encounter-Bethe (BEB) model, on PySCF's Hartree–Fock orbitals with its threshold moved to DFT's ionisation energy, or on G₀W₀'s levels from ωB97X-D3(BJ). Both have core potentials beyond Ne. On 1 measured peak cross section of a transition metal's compound, BEB on Hartree–Fock's levels is off by 0.30 Å² (2.0%), but that is too few to judge."], "members": [{"member": "Mo(CO)3(PMe3)", "BEB on Hartree–Fock's levels": 25.7, "BEB on G₀W₀'s levels": 30.0}, {"member": "Ru(CO)3(PMe3)", "BEB on Hartree–Fock's levels": 25.0, "BEB on G₀W₀'s levels": 29.5}, {"member": "Ni(CO)3(PMe3)", "BEB on Hartree–Fock's levels": 21.6, "BEB on G₀W₀'s levels": 26.0}, {"member": "Pt(CO)3(PMe3)", "BEB on Hartree–Fock's levels": 24.9, "BEB on G₀W₀'s levels": 29.4}], "agreement": {"BEB on G₀W₀'s levels against BEB on Hartree–Fock's levels": {"on_each_member's_sign": {"agree": 4, "disagree": 0}, "on_each_pair's_order": {"agree": 6, "disagree": 0}, "mean_difference": 4.42, "mean_absolute_difference_as_percent_of_the_mean_size": 18.2, "mean_absolute_difference_in_changes_between_members_as_percent_of_their_mean_size": 5.6}}}, {"quantity": "the mean static electronic polarisability, in Å³", "methods_and_checks": ["ωB97M-V without its VV10 term, in PySCF, with all electrons in x2c-TZVPPall and diffuse functions. The polarisability is the electronic part alone, from the dipole in small static fields. The check that follows covers only the members that are marked as within it. On 16 measured polarisabilities (of hydrides, halides, three metallocenes and OsO4), ωB97M-V is off by a mean of 0.31 Å³ (3.6%), which passes the limit of 6% that was set beforehand, as do its trends."], "members": [{"member": "Mo(CO)3(PMe3)", "ωB97M-V": 23.4}, {"member": "Ru(CO)3(PMe3)", "ωB97M-V": 22.5}, {"member": "Ni(CO)3(PMe3)", "ωB97M-V": 20.5}, {"member": "Pt(CO)3(PMe3)", "ωB97M-V": 22.0}]}]}